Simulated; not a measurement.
{"formula": "La2MgAg", "space_group": "P4/mmm", "property": "electric field gradients and quadrupole couplings", "method": {"name": "r²SCAN", "program": "dft", "known_error": "In our tests on 74 crystals, none a known magnet or with a U, 83 quadrupole couplings lay typically 10% from the measured ones, but small ones can be far off, and in four salts with nearly degenerate d orbitals Fe's Mössbauer splittings were mostly 1.6 to 3 times too large."}, "notes": ["The gradients are for atoms at rest. Vzz is the tensor's principal value of largest size. A coupling is the size of eQVzz/h, for the isotope's tabulated quadrupole moment Q (Stone, IAEA, INDC(NDS)-0833, 2021).", "The gradients are those of the magnetic state, whose order, uneven filling of the orbitals or slight distortion can give a site a gradient or an asymmetry that the structure's symmetry forbids. Where it makes a site's atoms differ, the largest is given. An NQR line leaves out the hyperfine field of that order, which would split it."], "caution": "Some of these results are doubtful; see the notes after them.", "structure": {"cell": {"a": 5.482, "c": 3.93}, "sites": [["La", "2e", 0, 0.5, 0.5], ["Mg", "1a", 0, 0, 0], ["Ag", "1c", 0.5, 0.5, 0]], "relaxed_in": "r²SCAN", "starting_structure": "a calculated one from the Alexandria database"}, "values": {"sites": {"La": {"Vzz_1e21_V_per_m2": 3.93, "asymmetry": 0.68, "Vzz_axis": "at right angles to c", "isotope": "139La", "quadrupole_coupling_size_MHz": 19.6, "highest_NQR_line_MHz": 3.99}, "Mg": {"Vzz_1e21_V_per_m2": -0.33, "asymmetry": 0.0, "isotope": "25Mg", "quadrupole_coupling_size_MHz": 1.57, "highest_NQR_line_MHz": 0.472}, "Ag": {"Vzz_1e21_V_per_m2": 3.49, "asymmetry": 0.0}}}, "ground_state": {"method": "r²SCAN", "program": "dft", "energy_above_hull_meV_per_atom": 55, "magnetic_order": "ferromagnetic", "kind_of_order_is_decided_in_this_method": false}, "notes_on_the_results": {"notes": ["At Mg and Ag, a coarser mesh of k-points may change the gradient by up to a quarter, or by 0.04 × 10²¹ V/m² where it is small.", "The remaining notes are on the crystal's structure and ground state.", "Another structure of this formula, one from Alexandria in space group P4/mmm too but with its atoms arranged differently, lies 36 meV per atom below the crystal.", "The magnetic order is undecided, since the lowest states are too close to rank with confidence. DFT often gives a metal weak moments that the real one lacks, so this one's may not be real."]}, "run_times": {"this_property": ["r²SCAN single point with electric field gradients, 2 runs (4 atoms, spin-polarised): 43 s (3,328 k-points) and 1.7 min (8,550 k-points) on 16 vCPUs (Intel Xeon)."]}}